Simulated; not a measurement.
{"formula": "NaFeO2", "space_group": "Pna2_1", "property": "relaxed structure and ground state", "method": {"name": "PBE", "program": "dft", "in_general": "The crystal is relaxed with density functional theory in a plane-wave PAW code, using PBE, a GGA functional, with spin. DFT starts from a learned potential's guess (PET-MAD or PET-OMat) where that lies near the starting structure, and from the starting structure too where the guess goes far. A few collinear magnetic orders are tried wherever a moment survives, and the relaxation keeps the starting symmetry unless such an order lowers it. All this is at 0 K, for perfectly ordered crystals, without zero-point energy, spin–orbit coupling, a Hubbard U or long-range dispersion forces."}, "values": {"volume_Å3_per_atom": 13.82, "density_g_per_cm3": 3.33, "formation_energy_eV_per_atom": -1.526, "band_gap_eV": 1.6, "least_direct_gap_eV": 1.62, "magnetic_order": "antiferromagnetic", "net_spin_moment_μB_per_formula_unit": 0.0, "largest_atomic_spin_moment_μB": 3.23}, "structure": {"cell": {"a": 5.729, "b": 7.072, "c": 5.459}, "sites": [["Na", "4a", 0.0818, 0.1225, 0], ["Fe", "4a", 0.0679, 0.6273, 0.0115], ["O", "4a", 0.042, 0.5856, 0.3471], ["O", "4a", 0.1176, 0.1633, 0.4315]], "relaxed_in": "PBE", "starting_structure": "a measured one from the Crystallography Open Database", "before_relaxation": {"space_group": "Pna2_1", "cell": {"a": 5.672, "b": 7.136, "c": 5.377}, "sites": [["Na", "4a", 0.084, 0.151, 0], ["Fe", "4a", 0.062, 0.63, 0.011], ["O", "4a", 0.043, 0.584, 0.35], ["O", "4a", 0.12, 0.153, 0.438]]}}, "measured": ["Measured at an unlisted temperature: a = 5.672 Å, b = 7.136 Å and c = 5.377 Å (Bertaut et al., Journal de physique, 1964; COD 1008191). The relaxed volume is 1.6% larger. In the measured cell, the relaxed fractional coordinates put every atom within 0.21 Å of its measured place."], "notes_on_the_results": {"notes": ["Relaxed NaFeO₂: space group Pna2_1, 16 atoms in the primitive cell, 13.82 Å³ per atom, 3.33 g/cm³", "Neighbours: Na has 5 O (4 at 2.33 to 2.38 and 1 at 3.12 Å) [1 more O at 3.56 Å]. Fe has 4 O (2 at 1.86 and 2 at 1.87 Å) [FeO₄ tetrahedron]. O1 has 2 Fe at 1.86 Å (129° apart) and 2 Na at 2.33 and 2.34 Å. O2 has 2 Fe at 1.87 Å (127° apart) and 3 Na (1 at 2.35, 1 at 2.38 and 1 at 3.12 Å). The shortest Na–Fe distance is 3.30 Å, Fe–Fe 3.35 Å and Na–Na 3.37 Å.", "DFT ends in this structure both from the starting structure and from a learned potential's guess.", "Formation energy: −1.526 eV per atom, from bcc Na (space group Im-3m), ferromagnetic bcc Fe (space group Im-3m) and O₂ molecules.", "Magnetism: antiferromagnetic, with no net moment. Spins are opposed in all of the Fe–Fe pairs at 3.36 Å. The spins form alternating (010) layers, 1.8 Å apart. The moments within atomic spheres, whose radii are about 0.4 of each atom's shortest bond and so grow with it, are Fe ±3.23 μB.", "This is the lowest state found from 14 collinear starts. On the structure relaxed from parallel spins, rougher runs with fewer k-points give the states these energies in meV per Fe, by the share of Fe–Fe pairs that are opposed: this order (all at 3.37 Å, all at 3.40 Å and all at 6.15 Å), −548; all at 3.37 Å, half at 3.40 Å and half at 6.15 Å, −431; half at 3.37 Å, all at 3.40 Å and none at 6.15 Å, −426; half at 3.37 Å, all at 3.40 Å and all at 6.15 Å, −426; parallel, 0. With each relaxed and with the full k-points, this state lies 605 meV per Fe below parallel spins. The list leaves out further states, from −304 up.", "Band gap (PBE): 1.60 eV, indirect, from the zone-boundary point k = (0, 0.5, 0.5) to the zone-boundary point k = (0.5, 0.5, 0.5). The least direct gap is 1.62 eV, at the zone-boundary point k = (0.5, 0.5, 0.5). Here k is in the reciprocal axes of the conventional cell."]}, "run_times": {"this_calculation": ["PBE single point, 12 runs (16 atoms): from 6 s (72 k-points, light settings) to 27 s (192 k-points, spin-polarised) on 4 vCPUs (AMD EPYC), summing to 3.1 min.", "PBE single point, 9 runs (spin-polarised): from 7 s to 22 s (both of those: 32 atoms, 32 k-points, light settings) on 16 vCPUs, summing to 1.9 min.", "PBE relaxation, 3 runs (16 atoms, spin-polarised): from 13 s (72 k-points, 5 steps) to 18 s (96 k-points, 6 steps) on 16 vCPUs, summing to 45 s.", "PBE single point with band energies, 2 runs (16 atoms, 200 k-points, spin-polarised): 13 s (bands at 40 k-points) and 29 s (bands at 102 k-points) on 16 vCPUs (AMD EPYC).", "Together these used 66 vCPU-minutes."]}}